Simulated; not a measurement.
{"formula": "CsSmMnSe3", "space_group": "Cmcm", "property": "band gap", "method": {"name": "HSE06, without phonons or spin–orbit coupling", "program": "our DFT code", "known_error": "In our tests on eight chalcogenides of divalent manganese, HSE06 missed the measured gap by 0.3 eV on average, and was about 1 eV too narrow in the one oxide."}, "notes": ["Whether the gap is direct is judged in the zone of the magnetic cell, which is twice as large as the crystal's primitive cell and folds its bands.", "Real 4f levels can lie within the gap, and absorb light below it.", "Excitations within a partly filled d shell can absorb light far below this gap.", "The remaining notes are on the crystal's structure and ground state.", "Sm is calculated as trivalent, with its 4f electrons held in the core, so their moment and levels are left out. Its PAW file is pslibrary's, regenerated with an added f projector that was set by agreement with VASP.", "Sm's empty 4f level may really lie below the conduction band, and narrow the gap.", "r²SCAN+rVV10 can choose the wrong magnetic order, or give one to a crystal that really has none."], "values": {"band_gap_eV": 2.88, "gap_type": "indirect", "least_direct_gap_eV": 2.92}, "structure": {"cell": {"a": 4.231, "b": 15.733, "c": 11.189}, "sites": [["Cs", "4c", 0, 0.2606, 0.25], ["Sm", "4a", 0, 0, 0], ["Mn", "4c", 0, 0.5403, 0.25], ["Se", "4c", 0, 0.947, 0.25], ["Se", "8f", 0, 0.3786, 0.5593]], "relaxed_in": "r²SCAN+rVV10", "starting_structure": "a measured one from the Crystallography Open Database"}, "ground_state": {"method": "r²SCAN+rVV10", "program": "our DFT code", "energy_above_hull_meV_per_atom": 0, "band_gap_eV": 2.02, "magnetic_order_without_4f_moments": "antiferromagnetic"}, "run_times": {"this_property": ["Our DFT code, HSE06 single point with band energies (24 atoms, 12 k-points, bands at 7 k-points, spin-polarised): 15 min on 32 vCPUs (AMD EPYC)."]}}